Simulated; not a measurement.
{"formula": "Tl2HgBr4", "space_group": "C2/m", "property": "orbital make-up of the electronic states", "method": {"name": "r²SCAN+rVV10, with Löwdin's projections of the states", "program": "our DFT code", "known_error": "In our tests on 61 crystals, our DFT code and VASP agreed within 0.05 eV on a centre and 1 point on a share nine times in ten, but another choice of orbitals often changes a share by 10 to 60% of itself, and typically moves a centre by 0.1 eV, or by 0.3 for an early metal's d and 0.7 for a metal's p."}, "notes": ["Our DFT code projects the states on free atoms' orbitals, made orthogonal by Löwdin's method, and our own script averages over energy, so counts and shares are approximate.", "A shell's centre is the mean energy of the middle 80% of its filled states, over all its element's atoms, and its marks are the means around their 10% and 90% points. Its count includes its share of the bonds, so a formally empty shell has one too.", "Energies are from the valence-band top, and states are counted down to −17 eV. A shell may have gaps between its marks, so its centre is a mean and needn't be a level. Weight in a distant band can pull a mark far out, and the centre too.", "The shares of the highest filled and the lowest empty state are means over any states that are degenerate with them. Those within 0.3 eV can differ, since a flatter band nearby can outweigh that state.", "These states are calculated without spin–orbit coupling, which would split Br 4p, Hg 5d and Tl 6p.", "The remaining notes are on the crystal's structure and ground state.", "Without spin–orbit coupling, the gap in r²SCAN+rVV10 of a halide of Tl or Pb is typically about 10% too narrow."], "caution": "Some of these results are doubtful; see the notes after them.", "structure": {"cell": {"a": 13.297, "b": 4.502, "c": 8.589, "beta": 118.85}, "sites": [["Tl", "4i", 0.3487, 0, 0.3104], ["Hg", "2a", 0, 0, 0], ["Br", "4i", 0.0532, 0, 0.333], ["Br", "4i", 0.3345, 0, 0.9245]], "relaxed_in": "r²SCAN+rVV10", "starting_structure": "a calculated one from the Alexandria database"}, "values": {"filled_shells": {"Tl 6s": {"electrons_per_atom": 1.9, "centre_eV": -3.45, "lower_mark_eV": -4.9, "upper_mark_eV": -0.4}, "Tl 6p": {"electrons_per_atom": 0.9, "centre_eV": null, "lower_mark_eV": null, "upper_mark_eV": -1.0}, "Hg 5d": {"electrons_per_atom": 10.0, "centre_eV": -5.83, "lower_mark_eV": -6.3, "upper_mark_eV": -4.7}, "Br 4p": {"electrons_per_atom": 5.4, "centre_eV": -1.66, "lower_mark_eV": -4.0, "upper_mark_eV": -0.5}}, "shares_within_0.3_eV_of_the_valence_band_top_percent": {"Br 4p": 74, "Tl 6s": 18, "Hg 5d": 4, "Tl 6p": 2, "the rest": 1}, "shares_within_0.3_eV_of_the_conduction_band_bottom_percent": {"Br 4p": 30, "Tl 6p": 17, "Tl 6s": 2, "Hg 5d": 1, "the rest": 51}, "shares_of_the_highest_filled_state_percent": {"Br 4p": 73, "Tl 6s": 17, "Hg 5d": 7, "Tl 6p": 2, "the rest": 1}, "shares_of_the_lowest_empty_state_percent": {"Br 4p": 31, "Tl 6p": 18, "Tl 6s": 2, "Hg 5d": 1, "the rest": 48}}, "ground_state": {"method": "r²SCAN+rVV10", "program": "our DFT code", "energy_above_hull_meV_per_atom": 27, "magnetic_order": "none"}, "notes_on_the_results": {"notes": ["Part of Tl 6p lies far down, among the s bands, which pull its lower mark down to −14.1 eV, and can pull its centre too, which comes out at −4.27 eV, so neither is given as a value.", "The rest of the states lies in shells that aren't named, such as most elements' outer s, or in no orbital, as between the atoms. At the conduction-band bottom it is so large that the named shells are a poor description. Most metals' empty p shells aren't projected on, so their neighbours' counts and shares take in part of that weight.", "The remaining notes are on the crystal's structure and ground state.", "The crystal's strongest bonds, judged by their lengths, formed layers before its relaxation, and now form a three-dimensional network."]}, "run_times": {"this_property": ["Our DFT code, r²SCAN+rVV10 single point with density of states (7 atoms, 7×7×7 k-mesh, 14×14×14 k-mesh for the density of states): 56 s on 16 vCPUs (Intel Xeon)."]}}